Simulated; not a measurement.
{"formula": "Y6BeBr10", "space_group": "P-1", "property": "electric field gradients and quadrupole couplings", "method": {"name": "r²SCAN+rVV10", "program": "dft", "known_error": "These runs use the DFT code's usual PAW data, as the ground state did."}, "notes": ["The gradients are for atoms at rest. Vzz is the tensor's principal value of largest size. A coupling is the size of eQVzz/h, for the isotope's tabulated quadrupole moment Q (Stone, IAEA, INDC(NDS)-0833, 2021). A site's number counts its element's sites in the structure's order.", "The gradients are those of the magnetic state, whose order, uneven filling of the orbitals or slight distortion can give a site a gradient or an asymmetry that the structure's symmetry forbids. Where it makes a site's atoms differ, the largest is given. An NQR line leaves out the hyperfine field of that order, which would split it.", "The remaining notes are on the crystal's structure and ground state.", "Without a U, r²SCAN+rVV10 can turn an insulating oxide or halide with moments into a metal.", "r²SCAN+rVV10 can give a metal moments that are too large, or that the real one lacks, and can choose the wrong order."], "caution": "Some of these results are doubtful; see the notes after them.", "values": {"sites": {"Y1": {"Vzz_1e21_V_per_m2": -6.84, "asymmetry": 0.12}, "Y2": {"Vzz_1e21_V_per_m2": -7.72, "asymmetry": 0.17}, "Y3": {"Vzz_1e21_V_per_m2": -8.11, "asymmetry": 0.41}, "Be": {"Vzz_1e21_V_per_m2": -0.05, "asymmetry": 0.5, "isotope": "9Be", "quadrupole_coupling_size_MHz": 0.07, "highest_NQR_line_MHz": 0.036}, "Br1": {"Vzz_1e21_V_per_m2": -11.9, "asymmetry": 0.78, "Vzz_axis": "at 89° to its shortest bond (to Y)", "isotope": "79Br", "quadrupole_coupling_size_MHz": 88.8, "highest_NQR_line_MHz": 48.6}, "Br2": {"Vzz_1e21_V_per_m2": 2.07, "asymmetry": 0.25, "Vzz_axis": "towards a neighbouring Y", "isotope": "79Br", "quadrupole_coupling_size_MHz": 15.5, "highest_NQR_line_MHz": 7.82}, "Br3": {"Vzz_1e21_V_per_m2": -11.9, "asymmetry": 0.8, "Vzz_axis": "at 87° to its shortest bond (to Y)", "isotope": "79Br", "quadrupole_coupling_size_MHz": 88.6, "highest_NQR_line_MHz": 48.8}, "Br4": {"Vzz_1e21_V_per_m2": -6.75, "asymmetry": 0.15, "Vzz_axis": "at 88° to its shortest bond (to Y)", "isotope": "79Br", "quadrupole_coupling_size_MHz": 50.4, "highest_NQR_line_MHz": 25.3}, "Br5": {"Vzz_1e21_V_per_m2": 4.76, "asymmetry": 0.24, "Vzz_axis": "towards a neighbouring Y", "isotope": "79Br", "quadrupole_coupling_size_MHz": 35.5, "highest_NQR_line_MHz": 17.9}}}, "structure": {"cell": {"a": 7.033, "b": 8.92, "c": 8.951, "alpha": 108, "beta": 97.11, "gamma": 105.41}, "sites": [["Y", "2i", 0.0273, 0.6959, 0.9058], ["Y", "2i", 0.122, 0.0399, 0.7447], ["Y", "2i", 0.3746, 0.1375, 0.1776], ["Be", "1a", 0, 0, 0], ["Br", "2i", 0.0891, 0.3686, 0.8155], ["Br", "2i", 0.197, 0.7259, 0.6339], ["Br", "2i", 0.2734, 0.0882, 0.4635], ["Br", "2i", 0.3705, 0.4655, 0.275], ["Br", "2i", 0.4495, 0.8126, 0.0926]], "relaxed_in": "r²SCAN+rVV10", "starting_structure": "a guess, made by putting other elements into another crystal's structure, and relaxing or resizing it with learned potentials"}, "ground_state": {"method": "r²SCAN+rVV10", "program": "dft", "energy_above_hull_meV_per_atom": 11, "magnetic_order": "ferromagnetic", "kind_of_order_is_decided_in_this_method": false}, "notes_on_the_results": {"notes": ["By Löwdin's projections in the DFT code, Br1's p orbital along the axis of Vzz holds 1.87 electrons, and the two across it 1.76 each on average; Br3's p orbital along the axis of Vzz holds 1.87 electrons, and the two across it 1.76 each on average; Br4's p orbital along the axis of Vzz holds 1.85 electrons, and the two across it 1.77 each on average. These counts move charge from anions to cations, so they compare only between sites with like neighbours, and to about 0.03 electron. In our tests an imbalance of under 0.2 electron followed the gradient poorly.", "At Y1, Y2, Y3 and Be, a coarser mesh of k-points may change the gradient by up to a quarter, or by 0.04 × 10²¹ V/m² where it is small."]}, "run_times": {"this_property": ["r²SCAN+rVV10 single point with electric field gradients (17 atoms, 378 k-points, spin-polarised): 8.2 min on 16 vCPUs (Intel Xeon).", "r²SCAN+rVV10 single point with electric field gradients on a coarser k-mesh as a check (17 atoms, 200 k-points, spin-polarised): 5.0 min on 16 vCPUs (Intel Xeon).", "r²SCAN+rVV10 single point (17 atoms, 200 k-points, spin-polarised): 68 s on 16 vCPUs (AMD EPYC).", "Together these used 3.8 vCPU-hours."]}}